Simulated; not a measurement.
{"formula": "SiAsH", "space_group": "Pm", "property": "effective masses", "method": {"name": "r²SCAN+rVV10 without spin–orbit coupling or phonons, as the bare bands' conductivity masses, averaged over each edge's carriers at 300 K", "program": "The DFT code and BoltzTraP2 26.3.1", "known_error": "In our tests against HSE06 with spin–orbit coupling, r²SCAN's mean masses were 8% off for the electrons of 12 semiconductors and 13% off for the holes of nine, which were mostly too light."}, "notes": ["The layers lie in the bc plane.", "A carrier's mass is the harmonic mean over directions.", "The distance to the next band is the least at one k-point, among the states within 0.1 eV of the edge.", "Coordinates of k are in the reciprocal axes of the conventional cell.", "The remaining notes are on the crystal's structure and ground state.", "The gap in r²SCAN+rVV10 is typically 20 to 30% too narrow, by our tests."], "values": {"electron_mass_mₑ": 0.24, "electron_masses_by_direction_mₑ": {"along b": 0.1, "at 6° from the normal to the bc plane": 0.62, "at 6° from c": 1.1}, "electron_mass_within_layers_mₑ": 0.18, "electron_density_of_states_mass_mₑ": 0.4, "effective_density_of_conduction_states_at_300_K_per_cm3": 6.5e+18, "conduction_bottom_at": "zone-boundary point k = (0.5, 0, 0)", "distance_to_the_next_conduction_band_eV": 1.69, "hole_mass_mₑ": 0.74, "hole_masses_by_direction_mₑ": {"at 22° from the normal to the bc plane": 0.41, "along b": 1.1, "at 11° from [10−1]": 1.6}, "hole_mass_within_layers_mₑ": 1.1, "hole_density_of_states_mass_mₑ": 1.3, "effective_density_of_valence_states_at_300_K_per_cm3": 3.7e+19, "valence_top_at": "near k = (0.34, 0, −0.33)", "distance_to_the_next_valence_band_eV": 0.41}, "structure": {"cell": {"a": 4.987, "b": 3.659, "c": 5.964, "beta": 106.95}, "sites": [["Si", "1a", 0, 0, 0], ["Si", "1b", 0.1844, 0.5, 0.543], ["As", "1a", 0.8988, 0, 0.3655], ["As", "1b", 0.283, 0.5, 0.9584], ["H", "1a", 0.7213, 0, 0.8187], ["H", "1b", 0.466, 0.5, 0.5038]], "relaxed_in": "r²SCAN+rVV10", "starting_structure": "a calculated one from the Alexandria database"}, "ground_state": {"method": "r²SCAN+rVV10", "program": "dft", "energy_above_hull_meV_per_atom": 29, "magnetic_order": "none"}, "run_times": {"this_property": ["r²SCAN+rVV10 single point with band energies, 2 runs (6 atoms, 96 k-points): 10 s (bands at 1 k-point) and 15 s (bands at 151 k-points) on 4 vCPUs (Intel Xeon).", "r²SCAN+rVV10 single point with band energies, 4 runs (6 atoms, 96 k-points): from 4 s (bands at 280 k-points) to 18 s (bands at 261 k-points) on 16 vCPUs (Intel Xeon), summing to 37 s.", "BoltzTraP2, band interpolation and Boltzmann transport (6 atoms, 4 bands, 652 irreducible k-points): 10 s on 4 vCPUs (AMD EPYC).", "Together these used 12 vCPU-minutes."]}}